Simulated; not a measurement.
{"formula": "Cu3PdBr8", "space_group": "C2/m", "property": "orbital make-up of the electronic states", "method": {"name": "r²SCAN+U+rVV10 (U = 3 eV on Cu), with Löwdin's projections of the states", "program": "our DFT code", "known_error": "In our tests on eleven compounds of Cr to Ni, VASP's U, which acts on other orbitals than our DFT code's, gave the d states 1 to 9 points more of the valence edge, in one made the lowest empty state another band's, and moved the d states' centre up by up to 0.4 eV and the anion's p down by up to 0.6 in the five where those were compared, while another choice of orbitals often changes a share by 10 to 60% of itself."}, "notes": ["Our DFT code projects the states on free atoms' orbitals, made orthogonal by Löwdin's method, and our own script averages over energy, so counts and shares are approximate.", "A shell's centre is the mean energy of the middle 80% of its filled states, over all its element's atoms, and its marks are the means around their 10% and 90% points. Its count includes its share of the bonds, so a formally empty shell has one too.", "Energies are from the valence-band top, and states are counted down to −12 eV, or −17 for Br 4p. A shell may have gaps between its marks, so its centre is a mean and needn't be a level. Weight in a distant band can pull a mark far out, and the centre too.", "The U lowers the filled states of the shell that it acts on and raises the empty ones, so these figures depend on its size.", "The shares of the highest filled and the lowest empty state are means over any states that are degenerate with them. Those within 0.3 eV can differ, since a flatter band nearby can outweigh that state.", "The rest of the states lies in shells that aren't named, such as most elements' outer s, or in no orbital, as between the atoms. Most metals' empty p shells aren't projected on, so their neighbours' counts and shares take in part of that weight.", "These states are calculated without spin–orbit coupling, which would split Br 4p.", "The remaining notes are on the crystal's structure and ground state.", "A non-collinear magnetic order, of which none was calculated, may be lower.", "In our tests on five chlorides and bromides, the gap in r²SCAN with a U was up to 1.5 eV too narrow.", "r²SCAN+U+rVV10 can choose the wrong magnetic order, or give one to a crystal that really has none.", "Where Cu is beyond divalent, the gap and the moments can be false: r²SCAN with a U gave both to LaCuO₃, whose films are paramagnetic metals (Wang et al., arXiv:2504.07369, 2025)."], "caution": "The crystal's structure or ground state is in some doubt; see the notes after the results.", "structure": {"cell": {"a": 14.494, "b": 6.996, "c": 7.091, "beta": 121.09}, "sites": [["Cu", "2a", 0, 0, 0], ["Cu", "4e", 0.25, 0.25, 0], ["Pd", "2b", 0, 0.5, 0], ["Br", "4i", 0.2318, 0, 0.7476], ["Br", "4i", 0.2536, 0, 0.2412], ["Br", "8j", -0.0039, 0.2484, 0.758]], "relaxed_in": "r²SCAN+U+rVV10 (U = 3 eV on Cu)", "starting_structure": "a calculated one from the Alexandria database"}, "values": {"filled_shells": {"Cu 3d": {"electrons_per_atom": 9.5, "centre_eV": -3.87, "lower_mark_eV": -5.3, "upper_mark_eV": -2.4}, "Pd 4d": {"electrons_per_atom": 8.9, "centre_eV": -1.9, "lower_mark_eV": -4.6, "upper_mark_eV": -0.3}, "Br 4p": {"electrons_per_atom": 5.4, "centre_eV": -2.74, "lower_mark_eV": -5.0, "upper_mark_eV": -0.9}}, "shares_within_0.3_eV_of_the_valence_band_top_percent": {"Pd 4d": 55, "Br 4p": 40, "Cu 3d": 1, "the rest": 4}, "shares_within_0.3_eV_of_the_conduction_band_bottom_percent": {"Br 4p": 54, "Cu 3d": 43, "the rest": 2}, "shares_of_the_highest_filled_state_percent": {"Pd 4d": 50, "Br 4p": 44, "Cu 3d": 2, "the rest": 4}, "shares_of_the_lowest_empty_state_percent": {"Br 4p": 52, "Cu 3d": 45, "Pd 4d": 1, "the rest": 2}}, "ground_state": {"method": "r²SCAN+U+rVV10", "program": "our DFT code", "energy_above_hull_meV_per_atom": 9, "magnetic_order": "antiferromagnetic"}, "notes_on_the_results": {"notes": ["The remaining notes are on the crystal's structure and ground state.", "In its magnetic order, a distortion shifts atoms by up to 0.02 Å, which is averaged out in the structure that is given.", "The electrons with a U may settle in several states, and this is the lowest that a search found in this cell."]}, "run_times": {"this_property": ["Our DFT code, r²SCAN+U+rVV10 single point with density of states (24 atoms, 48 k-points, 336-point k-mesh for the density of states, spin-polarised): 3.6 min on 16 vCPUs (AMD EPYC)."]}}